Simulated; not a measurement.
{"subject": "Diffusion of one Nb adatom at an A step (with a square microfacet) of fcc Co(111)", "series": ["Adatoms at an A step (with a square microfacet) of fcc Co(111), in which the adatom changes", "Nb adatoms at an A step (with a square microfacet) of metals' close-packed faces, in which the substrate's metal changes"], "substrate": "The cell has Co₈₀ and one adatom, in 10.06 × 10.37 Å at 90°, and is 24.0 Å high. It was cut from the fcc crystal (a = 3.557 Å in RPBE), with close-packed rows along x, and its lowest 40 atoms are held. The slab is the vicinal (3 2 2) face, whose straight steps have no kinks and lie only four or five rows apart. In RPBE the slab's moments of over 0.3 μB are all parallel. The clean slab was relaxed in each semilocal method, also from one random shake, which found nothing lower by over 0.02 eV. No other reconstruction was tried, whatever the real face does.", "method": {"RPBE": "Plane-wave PAW in the DFT code, with a cutoff of 420 eV (the middle of a smooth one), 3 × 3 k-points centred on Γ, Gaussian smearing of 0.15 eV extrapolated to zero, and a dipole correction. Spin is collinear, with a free moment. Each site and saddle is converged to 0.03 eV/Å on DFT's own forces, and each saddle's DFT curvature along its path is negative or nearly zero, unless a doubt says otherwise. Forces had an SCF tolerance of 1e-6 eV an atom, which is looser than the default. Each energy had the default, and the program's search for lower electronic states. In a magnetic slab that search keeps the order of the slab's moments.", "r²SCAN+rVV10": "Converged in the same way at its own lattice constant (-1.5%), with a cutoff of 510 eV. Its points began at RPBE's, and it had no search of its own for other sites or paths.", "search": "The learned potential PET-OMat-S v1.0.0, corrected to this case's 48 RPBE points, proposed the structures. From 17 unlike places it found 6 sites and traced 5 paths between sites, and 3 exchanges with one surface atom, of which DFT followed the lowest if it came within about 0.6 eV of the hops. Every energy here is DFT's, but which sites a saddle joins, and the stability of each point in other directions, rest on that corrected potential.", "left_out": "The energies have no zero-point or thermal part, and no spin–orbit coupling. The cell is neutral, and the surface has no defects but those named."}, "known_errors": ["Against 5 measured barriers along steps, r²SCAN+rVV10's median error is 35% (0.27 eV), and against 10 measured Ehrlich–Schwoebel barriers it is 0.15 eV (120% of their mean size), with 0.68 eV the worst. PBEsol's are 39% and 136%, and RPBE's 30% and 98%. Always guessing the median measured value would err by 18% and 0.05 eV (44%), so both miss our marks. It was noticed afterwards that one measured descent probably counts from a trap at the step's brink. Counted so, r²SCAN+rVV10's median error falls to 0.10 eV (85%), which still misses. Real steps have kinks, at which descent can be easier. On flat faces, mostly of metals, r²SCAN+rVV10's barriers have a median error of 26% against 87 measurements, which misses our mark of 20%.", "Against 26 measured adsorption energies of metal atoms, nearly all on metals, r²SCAN+rVV10's median error is 26% (0.53 eV; always guessing the measured median gives 15%), and it binds too strongly in 21. That misses our mark of 10%.", "A harder search from other starts, begun on another potential, was made for 7 random cases of this sort (1 slower one had not ended, and may do worse). It changed none of 27 barriers by over 0.03 eV, and 1 more had a value in only one of the searches. Rearranged structures are only met by chance, and it met one over 0.1 eV below the usual search's lowest in none of those cases.", "In 4 random cases at steps, one more layer with a finer k-mesh and more vacuum changed barriers by a mean of 0.02 eV (4% of their mean size) and at most 0.05 eV, and adsorption energies by a mean of 0.01 eV (1% or less of their mean size) and at most 0.01 eV. It changed one case's Ehrlich–Schwoebel barriers by more, from +0.09 to -0.06 eV by a hop, and from -0.07 to -0.16 by exchange. Wider terraces weren't tried. "], "meanings": "An adsorption energy is from the clean slab and the free atom, and is negative where the atom binds. The terrace's hop runs along the step, between the first and second rows behind the edge's own. A barrier for descending counts from the lowest site at the brink, or from the terrace's if the brink has none. An Ehrlich–Schwoebel barrier is the descent's saddle less that of the terrace's hop. In an exchange the adatom takes the place of an atom of the edge, and pushes it out to the step's foot. Exchange on the terrace and along the foot isn't covered, though on some (100) faces it is the terrace's easier move.", "energies_eV": {"barrier for hopping on the terrace": {"RPBE": 0.256, "r²SCAN+rVV10": 0.203}, "barrier for hopping along the step's foot": {"RPBE": 0.116, "r²SCAN+rVV10": 0.1}, "barrier for descending by a hop": {"RPBE": 0.897, "r²SCAN+rVV10": 0.994}, "Ehrlich–Schwoebel barrier, by a hop": {"RPBE": 1.018}, "barrier for descending by exchange": {"RPBE": 0.228, "r²SCAN+rVV10": 0.35}, "Ehrlich–Schwoebel barrier, by exchange": {"RPBE": 0.349}, "energy at the step's foot, from the terrace": {"RPBE": -0.557}, "adsorption energy at the step's foot": {"RPBE": -5.969, "r²SCAN+rVV10": -5.977}}, "rates_per_second": {"about": "At 25, 100, 250 and 400 °C, for crossing one copy of that saddle from the site that its barrier counts from, by transition-state theory with no tunnelling or recrossing. Every method takes RPBE's prefactors, which treat the adatom alone, on a held slab, as a quantum harmonic oscillator. The prefactors haven't been checked against measurements, and an error of 0.1 eV in a barrier changes a rate 49-fold at 25 °C and 5.6-fold at 400 °C.", "hopping on the terrace": {"prefactor": "2.7e12, 2.7e12, 2.7e12, 2.7e12 (from vibrations of 2.7, 2.8 and 6.5 THz at the site, and 2.9 and 6.3 THz across the saddle)", "RPBE": "1.3e8, 9.4e8, 9.1e9, 3.2e10", "r²SCAN+rVV10": "1.0e9, 4.9e9, 3.0e10, 8.1e10"}, "hopping along the step's foot": {"prefactor": "1.8e12, 1.8e12, 1.8e12, 1.8e12 (from vibrations of 1.9, 2.7 and 5.2 THz at the site, and 2.7 and 5.6 THz across the saddle)", "RPBE": "2.0e10, 4.9e10, 1.4e11, 2.4e11", "r²SCAN+rVV10": "3.7e10, 8.1e10, 2.0e11, 3.2e11"}, "descending by a hop": {"prefactor": "2.3e12, 2.3e12, 2.3e12, 2.3e12 (from vibrations of 2.2, 2.9 and 6.2 THz at the site, and 3.4 and 5.0 THz across the saddle)", "RPBE": "1.6e-3, 1.8e0, 5.2e3, 4.4e5", "r²SCAN+rVV10": "3.6e-5, 8.6e-2, 6.1e2, 8.3e4"}, "descending by exchange": {"prefactor": "2.7e12, 2.7e12, 2.7e12, 2.7e12 (assumed to be that for hopping on the terrace, so these rates may be tenfold off or more)", "RPBE": "3.8e8, 2.2e9, 1.7e10, 5.2e10", "r²SCAN+rVV10": "3.3e6, 5.0e7, 1.1e9, 6.4e9"}}, "sites_and_saddles_in_RPBE": {"terrace site": {"nearest_neighbours_A": "1 Co at 2.26, 2 Co at 2.27", "distance_beyond_the_edge's_row_A": -2.87, "height_over_the_edge's_row_A": 1.72, "most_displaced_atom_of_the_slab": "Co, by 0.09 Å", "adatom's_Bader_charge_e": 0.71, "adatom's_Hirshfeld_moment_muB_along_the_top_layer's": -0.95, "change_in_the_work_function_eV": -0.76, "atoms_around_the_adatom_A": "Nb 0.00 0.00 0.00; Co 0.00 1.15 -1.95; Co -1.33 -1.10 -1.48; Co 1.33 -1.10 -1.48; Co 0.00 -3.10 -1.11; Co -2.50 1.06 -1.89; Co 2.50 1.06 -1.89; Co 0.00 -0.77 -3.60; Co -1.26 3.21 -2.35; Co 1.26 3.21 -2.35"}, "saddle on the terrace": {"energy_over_the_terrace_site_eV": 0.256, "nearest_neighbours_A": "2 Co at 2.23, 1 Co at 2.45", "distance_beyond_the_edge's_row_A": -3.38, "height_over_the_edge's_row_A": 1.76, "most_displaced_atom_of_the_slab": "Co, by 0.11 Å", "adatom's_Bader_charge_e": 0.7, "adatom's_Hirshfeld_moment_muB_along_the_top_layer's": -1.04, "change_in_the_work_function_eV": -0.76, "adatom's_rough_share_of_the_motion_along_the_path": 0.79, "atoms_around_the_adatom_A": "Nb 0.00 0.00 0.00; Co -1.00 0.64 -1.89; Co 0.36 -1.67 -1.43; Co 1.57 0.57 -1.79; Co -2.17 -1.54 -1.38; Co 0.32 2.69 -2.25; Co 2.84 -1.56 -1.41; Co -0.95 -1.28 -3.53; Co -0.94 -3.68 -1.07; Co -3.46 0.57 -1.85; Co 0.32 0.87 -3.95; Co 1.58 -1.27 -3.54; Co 1.59 -3.70 -1.07; Co -2.21 2.70 -2.28"}, "site at the brink": {"energy_over_the_terrace_site_eV": 0.377, "nearest_neighbours_A": "1 Co at 2.20, 2 Co at 2.32", "distance_beyond_the_edge's_row_A": -0.84, "height_over_the_edge's_row_A": 1.7, "most_displaced_atom_of_the_slab": "Co, by 0.13 Å", "adatom's_Bader_charge_e": 0.65, "adatom's_Hirshfeld_moment_muB_along_the_top_layer's": -1.09, "change_in_the_work_function_eV": -0.7, "atoms_around_the_adatom_A": "Nb 0.00 0.00 0.00; Co 0.00 1.05 -1.93; Co 1.31 -1.23 -1.47; Co -1.31 -1.23 -1.47; Co 2.48 0.90 -1.84; Co -2.48 0.90 -1.84; Co 0.00 -0.91 -3.54; Co 1.27 3.07 -2.31; Co -1.28 3.07 -2.31"}, "saddle of the descent by a hop": {"energy_over_the_terrace_site_eV": 1.274, "nearest_neighbours_A": "2 Co at 2.15", "distance_beyond_the_edge's_row_A": 0.76, "height_over_the_edge's_row_A": 1.45, "most_displaced_atom_of_the_slab": "Co, by 0.10 Å", "adatom's_Bader_charge_e": 0.65, "adatom's_Hirshfeld_moment_muB_along_the_top_layer's": -1.35, "change_in_the_work_function_eV": -0.74, "adatom's_rough_share_of_the_motion_along_the_path": 0.86, "atoms_around_the_adatom_A": "Nb 0.00 0.00 0.00; Co 1.34 0.50 -1.60; Co -1.35 0.50 -1.60; Co -0.01 2.54 -1.88; Co 1.25 -1.42 -3.12; Co -1.27 -1.42 -3.12; Co -0.01 0.73 -3.66; Co 3.74 0.44 -1.58; Co -3.75 0.43 -1.58; Co 2.53 2.59 -1.95; Co -2.54 2.58 -1.95"}, "saddle of the descent by exchange": {"energy_over_the_terrace_site_eV": 0.605, "nearest_neighbours_A": "1 Co at 2.24, 1 Co at 2.32, 1 Co at 2.40, 1 Co at 2.65", "distance_beyond_the_edge's_row_A": -0.63, "height_over_the_edge's_row_A": 1.2, "most_displaced_atom_of_the_slab": "Co, by 1.20 Å, with its neighbours 1 Co at 2.22, 1 Nb at 2.24 Å", "adatom's_Bader_charge_e": 0.72, "adatom's_Hirshfeld_moment_muB_along_the_top_layer's": -0.89, "change_in_the_work_function_eV": -0.57, "adatom's_rough_share_of_the_motion_along_the_path": 0.27, "atoms_around_the_adatom_A": "Nb 0.00 0.00 0.00; Co -0.59 -1.94 -0.95; Co 1.16 1.37 -1.47; Co -1.39 1.33 -1.44; Co 2.30 -0.84 -1.01; Co -2.65 -0.76 -1.00; Co 1.11 -0.61 -3.02; Co -1.33 -0.61 -3.02; Co -0.12 1.54 -3.55; Co -0.11 3.40 -1.86; Co -0.01 -2.84 -2.89; Co 3.63 1.22 -1.44"}, "site at the step's foot": {"energy_over_the_terrace_site_eV": -0.557, "nearest_neighbours_A": "1 Co at 2.39, 1 Co at 2.42, 1 Co at 2.49, 1 Co at 2.51, 1 Co at 2.52", "distance_beyond_the_edge's_row_A": 2.18, "height_over_the_edge's_row_A": -0.0, "most_displaced_atom_of_the_slab": "Co, by 0.05 Å", "adatom's_Bader_charge_e": 0.77, "adatom's_Hirshfeld_moment_muB_along_the_top_layer's": -1.08, "change_in_the_work_function_eV": -0.36, "atoms_around_the_adatom_A": "Nb 0.00 0.00 0.00; Co 1.26 0.25 -2.02; Co -1.33 0.24 -2.00; Co 1.22 2.13 -0.42; Co -0.03 -1.91 -1.63; Co -1.28 2.13 -0.41; Co -0.04 2.39 -2.47; Co 2.47 -1.89 -1.63; Co -2.54 -1.89 -1.63"}, "saddle along the step's foot": {"energy_over_the_terrace_site_eV": -0.441, "nearest_neighbours_A": "1 Co at 2.25, 1 Co at 2.36, 1 Co at 2.53, 1 Co at 2.62", "distance_beyond_the_edge's_row_A": 2.54, "height_over_the_edge's_row_A": -0.18, "most_displaced_atom_of_the_slab": "Co, by 0.23 Å", "adatom's_Bader_charge_e": 0.77, "adatom's_Hirshfeld_moment_muB_along_the_top_layer's": -1.03, "change_in_the_work_function_eV": -0.36, "adatom's_rough_share_of_the_motion_along_the_path": 0.93, "atoms_around_the_adatom_A": "Nb 0.00 0.00 0.00; Co -0.35 0.73 -2.10; Co 0.96 -1.52 -1.54; Co -0.36 2.48 -0.34; Co -1.59 -1.47 -1.48; Co 2.16 0.63 -1.82; Co 2.10 2.48 -0.28; Co -2.84 0.64 -1.84; Co -0.34 -3.60 -1.11; Co 0.93 2.80 -2.37; Co -2.84 2.54 -0.29; Co -0.35 -1.20 -3.65; Co -1.63 2.80 -2.39; Co 3.44 -1.50 -1.55"}}, "clean_surface": {"work_function_eV": {"RPBE": 4.56, "r²SCAN+rVV10": 4.88}, "largest_Hirshfeld_moment_of_an_atom_muB": {"RPBE": 1.95, "r²SCAN+rVV10": 1.96}}, "free_atom": {"moment_muB": {"RPBE": 5.0, "r²SCAN+rVV10": 5.0}}, "run_times": ["r²SCAN+rVV10 relaxation of a bulk metal in the DFT code (1 atoms): 13 s on 8 vCPUs (AMD EPYC).", "r²SCAN+rVV10 relaxation of a clean slab (80 atoms): 780 s on 16 vCPUs (AMD EPYC).", "RPBE relaxation of a bulk metal in the DFT code (1 atoms): 6 s on 8 vCPUs (AMD EPYC).", "RPBE relaxation of a clean slab, 2 runs (80 atoms): 115 to 316 s each on 16 vCPUs (AMD EPYC, AMD EPYC 9755).", "search for sites and paths on the learned potential PET-OMat-S v1.0.0 (81 atoms): 304 s on 8 vCPUs (Intel Xeon).", "RPBE single points that steer the search in the DFT code, 6 runs (81 atoms): 24 to 38 s each on one H100.", "search for sites and paths on the learned potential PET-OMat-S v1.0.0, corrected to the DFT points so far, 4 runs (81 atoms): 216 to 357 s each on 8 vCPUs (AMD EPYC, Intel Xeon).", "RPBE points that settle a minimum, and its search for lower states, in the DFT code, 5 runs (81 atoms): 34 to 53 s each on one H100.", "RPBE points that settle a saddle, and its search for lower states, in the DFT code, 4 runs (81 atoms): 52 to 83 s each on one H100.", "RPBE single point of a clean slab, with the search for lower states, in the DFT code (80 atoms): 1,162 s on 16 vCPUs (Intel Xeon).", "RPBE states of a free atom in the DFT code (1 atoms): 17 s on 8 vCPUs (AMD EPYC).", "RPBE single points for the adatom's vibrations in the DFT code, 6 runs (81 atoms): 30 to 44 s each on one H100.", "r²SCAN+rVV10 single point of a clean slab, with the search for lower states, in the DFT code (80 atoms): 1,119 s on 16 vCPUs (AMD EPYC).", "r²SCAN+rVV10 states of a free atom in the DFT code (1 atoms): 89 s on 8 vCPUs (AMD EPYC).", "r²SCAN+rVV10 points that settle a minimum, and its search for lower states, in the DFT code, 3 runs (81 atoms): 60 to 87 s each on one H100.", "r²SCAN+rVV10 points that settle a saddle, and its search for lower states, in the DFT code, 4 runs (81 atoms): 99 to 145 s each on one H100."]}